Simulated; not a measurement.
{"formula": "Sr3Pb3SnS8", "space_group": "R-3m", "property": "spin–orbit splittings at the band edges", "method": {"name": "r²SCAN with spin–orbit coupling", "program": "dft", "known_error": "In our tests on 11 semiconductors with no atom heavier than tellurium, r²SCAN's split-off energies were typically 5% under the measured ones (in Carrier and Wei, arXiv:cond-mat/0403409), while its gaps are usually too narrow, and its spin splittings have had only one test against measurement (Sakano et al., arXiv:1205.3005)."}, "notes": ["The bands, and so the gap, were made self-consistent with spin–orbit coupling, with no atom moved.", "The crystal has an inversion, which with time reversal keeps every level twofold, so no band's spins are split.", "Coordinates of k are in the reciprocal axes of the conventional cell."], "caution": "The crystal's structure or ground state is in some doubt; see the notes after the results.", "structure": {"cell": {"a": 8.403, "c": 20.496}, "sites": [["Sr", "9d", 0.5, 0, 0.5], ["Pb", "9e", 0.5, 0, 0], ["Sn", "3b", 0, 0, 0.5], ["S", "6c", 0, 0, 0.2488], ["S", "18h", 0.1465, 0.8535, 0.5733]], "relaxed_in": "r²SCAN+rVV10", "starting_structure": "a calculated one from the Alexandria database"}, "values": {"r²SCAN_gap_without_the_coupling_eV": 0.9, "r²SCAN_gap_with_the_coupling_eV": 0.88, "valence_top_at": "zone-boundary point k = (0, 0, 1.5)", "conduction_bottom_at": "Γ", "valence_spin_splitting_meV": 0, "valence_spin_splitting_coefficient_α_eV_Å": 0, "conduction_spin_splitting_meV": 0, "conduction_spin_splitting_coefficient_α_eV_Å": 0}, "ground_state": {"method": "r²SCAN+rVV10", "program": "dft", "energy_above_hull_meV_per_atom": 52, "magnetic_order": "none"}, "notes_on_the_results": {"notes": ["Without the coupling, the valence edge at the zone-boundary point k = (0, 0, 1.5) has three levels within 283 meV. With it, the second pair of levels there lies 284 meV lower than the first, and the third 287 meV lower. The closest fit to one threefold level has a split-off energy of 4.5 meV. That doesn't count as a value, since unrelated levels can fit so small an energy by chance.", "Without the coupling, the conduction edge isn't a threefold level that lies clear of the other bands, so it gets no split-off energy.", "The remaining notes are on the crystal's structure and ground state.", "Spin–orbit coupling narrows the gap in r²SCAN+rVV10 little, if at all. In our tests on such compounds of Pb, Bi or Po, that gap was typically 20 to 30% narrower than HSE06's, which may itself be too wide."]}, "run_times": {"this_property": ["r²SCAN single point, 2 runs (15 atoms): 15 s (98 k-points) and 23 s (3×3×3 k-mesh) on 4 vCPUs (Intel Xeon).", "r²SCAN single point with band energies (15 atoms, 4×4×4 k-mesh, bands at 60 k-points): 25 s on 16 vCPUs (Intel Xeon).", "r²SCAN single point with band energies (15 atoms, 4×4×4 k-mesh, bands at 14 k-points): 27 s on 4 vCPUs (Intel Xeon).", "r²SCAN+SOC single point with band energies (15 atoms, 50 k-points, with a search for the band edges over many further k-points): 28 s on 16 vCPUs (Intel Xeon).", "Together these used 18 vCPU-minutes."]}}